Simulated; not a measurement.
{"film": "amorphous InGaZnO₄", "defect": "one H in an oxygen vacancy", "method": "Plane-wave PAW DFT in VASP 6.6.1, with the potentials In_d, Ga_d_GW, Zn, O and H, at 450 eV, in a periodic amorphous cell of about 72 metal atoms, made self-consistent at the one k-point (¼, ¼, ¼). Each run begins with a rough one in PBEsol, which in a charged cell gives a BRMIX warning, as it starts from neutral atoms. Every run is a single point at a structure that r²SCAN relaxed in our DFT code, in a cell that a learned potential had quenched. A defect's structure is a minimum from a search about one site. It needn't be the lowest there, nor its charge the stable one. The cell has one defect for about 100 O, and a uniform background cancels any charge. Its O are matched to the perfect film's by the least movement, which also names any vacant site, and a distance from the defect is from the nearest of that site and its H. r²SCAN and LAK are meta-GGAs, and HSE06 is a screened hybrid. A shift is a core electron's binding energy, as XPS sees it, less its element's mean in the perfect cell. An initial-state shift has no hole, and is that of the depth of r²SCAN's 1s level, for the metals too. A shift with the hole comes from the cost in total energy of taking an electron from one atom's O 1s, In 3d, Ga 2p or Zn 2p shell and out of the cell, while the valence electrons relax, without spin, and the atoms and the other core electrons are held. That cost less the 1s level's depth is set against its mean over eight O, or two atoms of that metal, drawn at random from the perfect cell, and the difference is added to the initial-state shift. A defect's cell is aligned with the perfect one on the levels of the half of the atoms that lie furthest from the defect. The atoms described are any hydroxyl's O, the nearest metal to any H on metal and, where electrons are trapped, the nearby metal or pair of metals whose spheres gain most s electrons in r²SCAN. Beside an H, those must also match the metals that hold the electrons in our DFT code. If that leaves no O or no metal, the most changed one is added, which is that within 4 Å whose 1s level the defect moves most, up or down. In, Ga and Zn count as bonded to O within 2.65, 2.35 and 2.5 Å, and to H within 2.45, 2.2 and 2.25, and H to O within 1.3.", "film's_making": "The film is modelled by 8 cubic, periodic and stoichiometric cells of 168 atoms, with no surface and no hydrogen of their own. A learned potential cooled each from a melt, at 10 K/ps from 1,900 to 700 K, at no pressure. r²SCAN relaxed the cells to zero pressure, though a cube keeps a shear stress of about 1 GPa, and aged them: it put a vacancy (neutral, and +2) or a proton at each O, or a hydride beside each metal atom, relaxed, undid that and relaxed again, and kept any form that was over 0.04 eV lower with no O–O or metal–metal bond. A wider search can still find lower ones. A sputtered or ALD film isn't made so, and its structure may differ.", "known_errors": "An initial-state shift can have the wrong sign beside a defect: in our first 450 or so defects, r²SCAN's hole added 0.4 to 1.0 eV at a hydroxyl, and took 0.3 to 1.0 eV from a metal with trapped electrons, 0.2 ± 0.1 from a hydride's metal and 0.1 ± 0.2 from an O beside a vacancy. Beside a charged defect that was alone, with no free carriers, the shifts would be roughly 0.2 eV higher for each positive charge and lower for each negative one, which can be 100% of them, and that isn't added. The few drawn atoms leave the zero of the shifts with a hole unsure by about 0.04 eV, or 8% of a shift of 0.5 eV. In five defects' cells, a cutoff of 600 eV or four k-points moved r²SCAN's shifts by at most 0.01 eV, or 2% of their mean size. Between gases, such shifts were within about 5% of those of PySCF with all electrons, though each metal had only two or three gases. No larger cell was tried, and no second code has repeated a film.", "lab_check": "Against hydroxyls' measured O 1s shifts in eight crystalline hydroxides and oxyhydroxides, r²SCAN's were 14% (0.16 eV) off on average, mostly too small, which passes our bar of 25%. LAK's and HSE06's were 12% off. In amorphous InGaZnO₄, ZnGa₂O₄ and ZnAl₂O₄, seven separations of O 1s from a metal's line, less the same in that metal's own oxide, were 92% (0.23 eV) off in r²SCAN, which misses that bar, though the sources themselves scatter by 0.1 to 0.3 eV. The shifts of metal–metal bonds in GaSe and InSe had the right sign and were 33% too small, but are too few for a test. No shift at a vacancy or a hydride was checked.", "series": "XPS shifts: single H atoms in oxygen vacancies in amorphous InGaZnO₄", "cell": {"name": "cell 7, site 140", "atoms_with_no_defect": "In24 Ga24 Zn24 O96", "side_Å": 12.85, "film's_density_g/cm³": 5.84}, "charge": "+1", "hydrogen_is": "H on metal", "metals_about_the_vacant_site_in_the_perfect_film": "In2Ga", "atoms_within_4_Å_of_the_defect_or_described_below,_by_their_numbers_in_this_cell,_xyz_in_Å": "the vacant site: -0.15 -0.02 -0.14; H 167: 0.00 0.00 0.00; Ga 27: 1.48 -0.51 0.42; In 19: -1.43 -1.26 1.10; O 143: 0.79 -1.94 1.50; O 150: -1.93 -2.26 -0.68; O 122: -2.20 2.12 0.00; O 102: 2.54 0.58 1.42; O 166: 2.66 -0.99 -0.91; In 13: -1.33 2.14 -1.91; O 153: 1.18 2.80 0.54; O 76: 0.73 2.25 -2.17; O 139: -1.19 -0.44 2.96; O 72: -1.57 0.44 -3.08; O 158: 0.35 -2.12 -2.94; O 165: -3.55 -0.43 1.24; Ga 32: -0.23 -0.58 -3.80; Ga 33: -3.71 1.02 0.04; Ga 45: 3.00 2.26 0.54; Zn 57: 0.40 -1.38 3.63; O 146: -3.84 0.04 -1.53", "atoms": [{"line": "O 1s of atom 150", "is": "the most changed O within 4 Å", "neighbours_(and_how_many_O_each_metal_has)": "Ga at 1.87 Å (4 O), Ga at 1.93 Å (5 O), In at 2.09 Å (5 O)", "from_the_defect_Å": 2.91, "in_the_perfect_film": "Ga at 1.84 Å (4 O), Ga at 1.89 Å (5 O), In at 2.14 Å (6 O)", "moved_from_there_Å": 0.12, "initial-state_shift_in_r²SCAN_eV": 0.15, "of_which_the_change_from_the_perfect_film_eV": 0.41, "shift_with_the_hole_eV": {"r²SCAN": 0.14, "LAK": 0.15, "HSE06": 0.15}}, {"line": "Ga 2p of atom 27", "is": "the nearest metal to an H on metal", "neighbours": "O at 1.83, 1.84 and 1.92 Å; H at 1.62 Å; nearest metal In at 3.08 Å", "from_the_defect_Å": 1.62, "in_the_perfect_film": "O at 1.82, 1.83, 1.85 and 1.91 Å; nearest metal In at 3.09 Å", "moved_from_there_Å": 0.02, "initial-state_shift_in_r²SCAN_eV": 0.44, "of_which_the_change_from_the_perfect_film_eV": 0.46, "shift_with_the_hole_eV": {"r²SCAN": 0.33, "LAK": 0.33, "HSE06": 0.33}}], "other_atoms_within_4_Å": {"columns": "the atom (and its neighbours), its distance from the defect in Å, its initial-state shift in r²SCAN, and the change in that from the perfect film, in eV", "rows": ["In 19 (5 O and 1 H, was 6 O) 2.18 0.12 0.61", "O 143 (InGa2Zn) 2.58 0.71 0.16", "O 122 (InGa2) 2.97 0.14 0.14", "O 102 (InGa2) 2.97 0.06 0.06", "O 166 (In2Ga) 2.98 0.18 0.07", "In 13 (5 O, was 4 O) 3.04 0.01 0.15", "O 153 (In2Ga) 3.09 -0.32 -0.01", "O 76 (In3) 3.17 -0.52 0.01", "O 139 (In2Zn) 3.22 -0.32 0.30", "O 72 (InGaZn) 3.30 -0.53 0.01", "O 158 (InGaZn) 3.54 -0.21 0.04", "O 165 (In2GaZn) 3.69 0.48 0.10", "Ga 32 (4 O) 3.70 -0.41 0.04", "Ga 33 (4 O) 3.71 0.15 0.07", "Ga 45 (5 O) 3.80 0.07 0.02", "Zn 57 (5 O) 3.91 0.14 0.10", "O 146 (Ga2Zn) 3.94 -0.16 0.08"]}, "initial-state_shifts_in_r²SCAN_of_the_cell's_95_O": {"mean_change_from_the_perfect_film_of_the_12_within_4_Å_eV": 0.11, "greatest_eV": {"here": 0.84, "at_the_same_sites_in_the_perfect_film": 0.81}, "number_over_+0.8_eV": {"here": 1, "at_the_same_sites_in_the_perfect_film": 1}}, "rough_addition_to_the_shifts_beside_the_defect_if_it_were_alone,_with_no_background_or_free_carriers,_as_a_point_charge_in_the_film's_calculated_static_permittivity_eV": 0.2, "mean_seconds_for_one_hole_on_16_vCPUs,_with_the_last_two_starting_from_r²SCAN's_orbitals": {"the start in PBEsol": 301, "r²SCAN": 550, "LAK": 578, "HSE06": 3412}, "run_times": ["r²SCAN ground state, with core levels and field gradients, in VASP, 2 runs (168 atoms): 535 to 541 s each on 16 vCPUs (AMD EPYC, Intel Xeon).", "single points with a core hole in r²SCAN, then LAK, then HSE06, in VASP, 2 runs (168 atoms): 4,552 to 5,133 s each on 16 vCPUs (AMD EPYC).", "LAK ground state, with core levels and field gradients, in VASP (168 atoms): 984 s on 16 vCPUs (AMD EPYC).", "HSE06 ground state, with core levels and field gradients, in VASP (168 atoms): 2,747 s on 16 vCPUs (Intel Xeon)."]}